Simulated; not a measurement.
{"formula": "Ti2Cr3Mn", "space_group": "R-3m", "property": "magnetic moments under pressure", "method": {"name": "r²SCAN, from cells of slightly less and more volume with the shape and atoms relaxed, at 0 K", "program": "dft", "known_error": "In our tests of r²SCAN on three strongly magnetic metals, the net moment's fall with pressure was within 12% of the measured one in two of them, but three times too small in YFe₂, and in 29 crystals whose d ln m/d ln V was 1 or more, another meta-GGA found no magnetic order in half, and typically differed by a factor of two in the rest."}, "notes": ["The remaining notes are on the crystal's structure and ground state.", "r²SCAN puts the magnetic metals Cr, Fe and Co too low in energy beside many of their compounds, so one that has been made can seem unstable, most of all where that element is among its competing phases.", "r²SCAN can give a metal moments that are too large, or that the real one lacks, and can choose the wrong order."], "values": {"log_moment_slope_with_log_volume": 7.35, "hydrostatic_bulk_modulus_GPa": 186}, "structure": {"cell": {"a": 4.79, "c": 11.896}, "sites": [["Ti", "6c", 0, 0, 0.3748], ["Cr", "9d", 0.5, 0, 0.5], ["Mn", "3a", 0, 0, 0]], "relaxed_in": "r²SCAN", "starting_structure": "a calculated one from the Alexandria database"}, "ground_state": {"method": "r²SCAN", "program": "dft", "energy_above_hull_meV_per_atom": 86, "magnetic_order": "antiferromagnetic"}, "notes_on_the_results": {"notes": ["With 2% less and more volume (steps of 0.02 in ln V), and the shape and atoms relaxed, in the same magnetic order, the pressure changes by +3.90 and −3.53 GPa, which is a bulk modulus of 186 GPa. Each 1% of volume changes a by 0.27% and c by 0.47%.", "The integral of the spin density's size, which is 0.39 μB per atom, changes by −15.28% when squeezed and by +14.11% when stretched, so d ln m/d ln V is 7.35."]}, "run_times": {"this_property": ["r²SCAN relaxation in a fixed cell, 5 runs (12 atoms, 784 k-points, spin-polarised): from 18 s (1 step) to 57 s (3 steps) on 16 vCPUs, summing to 3.2 min."]}}